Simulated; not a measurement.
{"formula": "SrCa3(CO3)4", "space_group": "R32", "property": "electric field gradients and quadrupole couplings", "method": {"name": "r²SCAN", "program": "dft", "known_error": "In our tests on 74 crystals, 83 quadrupole couplings of various elements lay typically 10% from the measured ones, and within 25% four times in five, though small ones can be far off."}, "notes": ["The gradients are for atoms at rest. Vzz is the tensor's principal value of largest size. A coupling is the size of eQVzz/h, for the isotope's tabulated quadrupole moment Q (Stone, IAEA, INDC(NDS)-0833, 2021). A site's number counts its element's sites in the structure's order.", "The remaining notes are on the crystal's structure and ground state.", "The gap in r²SCAN is typically 20 to 30% too narrow, by our tests."], "caution": "Some of these results are doubtful; see the notes after them.", "values": {"sites": {"Sr": {"Vzz_1e21_V_per_m2": -3.66, "asymmetry": 0.0, "isotope": "87Sr", "quadrupole_coupling_size_MHz": 27.0, "highest_NQR_line_MHz": 4.5}, "Ca": {"Vzz_1e21_V_per_m2": -1.46, "asymmetry": 0.02, "isotope": "43Ca", "quadrupole_coupling_size_MHz": 1.44, "highest_NQR_line_MHz": 0.309}, "C1": {"Vzz_1e21_V_per_m2": 3.2, "asymmetry": 0.0}, "C2": {"Vzz_1e21_V_per_m2": 3.14, "asymmetry": 0.04}, "O1": {"Vzz_1e21_V_per_m2": 12.0, "asymmetry": 0.95, "Vzz_axis": "at right angles to c (towards a neighbouring C)", "isotope": "17O", "quadrupole_coupling_size_MHz": 7.46, "highest_NQR_line_MHz": 1.99}, "O2": {"Vzz_1e21_V_per_m2": 12.3, "asymmetry": 0.99, "isotope": "17O", "quadrupole_coupling_size_MHz": 7.59, "highest_NQR_line_MHz": 2.01}, "O3": {"Vzz_1e21_V_per_m2": 12.2, "asymmetry": 0.95, "Vzz_axis": "at right angles to c (towards a neighbouring C)", "isotope": "17O", "quadrupole_coupling_size_MHz": 7.56, "highest_NQR_line_MHz": 2.01}}}, "structure": {"cell": {"a": 10.159, "c": 8.736}, "sites": [["Sr", "3a", 0, 0, 0], ["Ca", "9d", 0.5324, 0, 0], ["C", "3b", 0, 0, 0.5], ["C", "9e", 0.466, 0, 0.5], ["O", "9e", 0.5929, 0, 0.5], ["O", "9e", 0.8735, 0, 0.5], ["O", "18f", 0.0072, 0.2064, 0.8262]], "relaxed_in": "r²SCAN", "starting_structure": "a calculated one from the Alexandria database"}, "ground_state": {"method": "r²SCAN", "program": "dft", "energy_above_hull_meV_per_atom": 19, "magnetic_order": "none"}, "notes_on_the_results": {"notes": ["By Löwdin's projections, O1's p orbital along the axis of Vzz holds 1.43 electrons, and the two across it 1.73 each on average; O2's p orbital along the axis of Vzz holds 1.43 electrons, and the two across it 1.74 each on average; O3's p orbital along the axis of Vzz holds 1.43 electrons, and the two across it 1.73 each on average. These counts move charge from anions to cations, so they compare only between sites with like neighbours, and to about 0.03 electron. In our tests such counts followed large changes of a gradient, but not always those of about 10%.", "Where the asymmetry is near 1, Vzz's sign and axis say little."]}, "run_times": {"this_property": ["r²SCAN single point with electric field gradients (20 atoms, 160 k-points): 17 s on 4 vCPUs (AMD EPYC).", "r²SCAN single point (20 atoms, 160 k-points): 23 s on 4 vCPUs (AMD EPYC).", "Together these used 2.7 vCPU-minutes."]}}